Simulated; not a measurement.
{"formula": "BaMgSi", "space_group": "P4/nmm", "property": "pair of antisites", "of": {"defect": "Mg and Si on each other's sites", "charge": 0}, "method": {"name": "r²SCAN supercell, relaxed in a fixed cell", "program": "dft", "known_error": "It wasn't checked against measurement; in our tests larger cells changed it by up to 0.52 eV, and may change it by more where the two atoms aren't neighbours or leave their sites."}, "notes": ["Two nearby atoms of unlike elements, from among Ba, Mg and Si, were exchanged in a supercell of 48 atoms that repeats every 12.2 Å, and all atoms were relaxed in the fixed cell."], "caution": "The crystal's structure or ground state is in some doubt; see the notes after the results.", "structure": {"origin_choice": 2, "cell": {"a": 4.651, "c": 7.87}, "sites": [["Ba", "2c", 0.25, 0.25, 0.3381], ["Mg", "2a", 0.75, 0.25, 0], ["Si", "2c", 0.25, 0.25, 0.7976]], "relaxed_in": "r²SCAN", "starting_structure": "a measured one from the Crystallography Open Database"}, "values": {"energy_to_exchange_two_nearby_atoms_eV": 2.91}, "ground_state": {"method": "r²SCAN", "program": "dft", "energy_above_hull_meV_per_atom": 0, "magnetic_order": "none"}, "notes_on_the_results": {"notes": ["The cheapest pair that stays exchanged is Mg–Si (2.82 Å), whose exchange takes 2.91 eV.", "The mean distance to the atoms that were nearest to each site goes from 2.82 to 2.66 Å with Si on Mg's site (1 Mg and 3 Si, which end at 2.57 to 2.83 Å) and from 2.82 to 2.95 Å with Mg on Si's site (1 Si and 3 Mg, which end at 2.83 to 3.04 Å).", "A learned potential (PET-OMat) gave DFT its first guesses, and found no other low minimum by pushing the atoms around this pair, leaving aside any in which it goes back. Also relaxed: Ba–Mg (3.53 Å), 0.21 eV higher; Ba–Si (3.62 Å), 3.18 eV higher; Ba–Si (4.25 Å) from a pushed guess, 3.73 eV higher; Ba–Si (4.25 Å) from its first guess, 4.14 eV higher. Part of that comparison is only on the relaxation's coarser k-points. Ba–Si (3.46 Å) doesn't count, since on relaxing one of the two atoms goes back to its own site.", "The remaining notes are on the crystal's structure and ground state.", "Learned potentials relaxed some other structures of this formula and put them higher, and DFT didn't calculate them, so one may still be lower."]}, "run_times": {"this_property": ["The learned potential PET-OMat, relaxations of a supercell with an antisite pair, 2 runs (48 atoms): 27 s (1 defect position) and 37 s (4 defect positions) on 16 vCPUs.", "r²SCAN relaxation in a fixed cell, 8 runs (48 atoms, 16 k-points): from 23 s (7 steps) to 86 s (14 steps) on 16 vCPUs (AMD EPYC), summing to 5.4 min.", "r²SCAN single point, 2 runs (6 atoms): 6 s (128 k-points) and 12 s (1,000 k-points) on 4 vCPUs (AMD EPYC).", "r²SCAN single point, 2 runs (48 atoms, 5×5×5 k-mesh): 91 to 99 s each on 16 vCPUs (AMD EPYC).", "Together these used 2.6 vCPU-hours.", "Its runs, timed or not, include those on the perfect crystal."]}}